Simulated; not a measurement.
{"formula": "Nb3O2Cl5", "space_group": "Pnnm", "property": "electric field gradients and quadrupole couplings", "method": {"name": "r²SCAN", "program": "dft", "known_error": "In our tests on 74 crystals, 83 quadrupole couplings of various elements lay typically 10% from the measured ones, and within 25% four times in five, though small ones can be far off."}, "notes": ["The gradients are for atoms at rest. Vzz is the tensor's principal value of largest size. A coupling is the size of eQVzz/h, for the isotope's tabulated quadrupole moment Q (Stone, IAEA, INDC(NDS)-0833, 2021). A site's number counts its element's sites in the structure's order."], "caution": "Some of these results are doubtful; see the notes after them.", "structure": {"cell": {"a": 8.091, "b": 14.679, "c": 6.728}, "sites": [["Nb", "4g", 0.027, 0.136, 0], ["Nb", "8h", 0.2388, 0.2399, 0.2104], ["O", "8h", 0.0098, 0.7738, 0.2204], ["Cl", "4e", 0, 0, 0.2385], ["Cl", "4g", 0.2094, 0.3725, 0], ["Cl", "4g", 0.2277, 0.6305, 0], ["Cl", "4g", 0.2946, 0.8578, 0], ["Cl", "4g", 0.3273, 0.1123, 0]], "relaxed_in": "r²SCAN", "starting_structure": "a measured one from the Crystallography Open Database"}, "values": {"sites": {"Nb1": {"Vzz_1e21_V_per_m2": 1.89, "asymmetry": 0.55, "isotope": "93Nb", "quadrupole_coupling_size_MHz": 14.6, "highest_NQR_line_MHz": 2.37}, "Nb2": {"Vzz_1e21_V_per_m2": -9.14, "asymmetry": 0.94, "isotope": "93Nb", "quadrupole_coupling_size_MHz": 70.7, "highest_NQR_line_MHz": 10.9}, "O": {"Vzz_1e21_V_per_m2": 0.91, "asymmetry": 0.63, "isotope": "17O", "quadrupole_coupling_size_MHz": 0.564, "highest_NQR_line_MHz": 0.159}, "Cl1": {"Vzz_1e21_V_per_m2": -8.51, "asymmetry": 0.77, "Vzz_axis": "at 89° to its shortest bond (to Nb)", "isotope": "35Cl", "quadrupole_coupling_size_MHz": 16.8, "highest_NQR_line_MHz": 9.18}, "Cl2": {"Vzz_1e21_V_per_m2": -7.4, "asymmetry": 0.12, "Vzz_axis": "at 89° to its shortest bond (to Nb)", "isotope": "35Cl", "quadrupole_coupling_size_MHz": 14.6, "highest_NQR_line_MHz": 7.32}, "Cl3": {"Vzz_1e21_V_per_m2": -8.09, "asymmetry": 0.96, "Vzz_axis": "at 89° to its shortest bond (to Nb)", "isotope": "35Cl", "quadrupole_coupling_size_MHz": 16.0, "highest_NQR_line_MHz": 9.13}, "Cl4": {"Vzz_1e21_V_per_m2": 2.07, "asymmetry": 0.77, "Vzz_axis": "along c", "isotope": "35Cl", "quadrupole_coupling_size_MHz": 4.09, "highest_NQR_line_MHz": 2.24}, "Cl5": {"Vzz_1e21_V_per_m2": 3.45, "asymmetry": 0.46, "Vzz_axis": "at 39° to its shortest bond (to Nb)", "isotope": "35Cl", "quadrupole_coupling_size_MHz": 6.81, "highest_NQR_line_MHz": 3.53}}}, "ground_state": {"method": "r²SCAN", "program": "dft", "energy_above_hull_meV_per_atom": 0, "magnetic_order": "none"}, "notes_on_the_results": {"notes": ["By Löwdin's projections, Cl1's p orbital along the axis of Vzz holds 1.92 electrons, and the two across it 1.77 each on average; Cl2's p orbital along the axis of Vzz holds 1.83 electrons, and the two across it 1.71 each on average; Cl3's p orbital along the axis of Vzz holds 1.88 electrons, and the two across it 1.76 each on average. These counts move charge from anions to cations, so they compare only between sites with like neighbours, and to about 0.03 electron. In our tests an imbalance of under 0.2 electron followed the gradient poorly.", "Where the asymmetry is near 1, Vzz's sign and axis say little.", "The remaining notes are on the crystal's structure and ground state.", "At its size, the gap in r²SCAN is typically 20 to 40% too narrow, by our tests, and can be under half the real one."]}, "run_times": {"this_property": ["r²SCAN single point with electric field gradients (40 atoms, 48 k-points): 19 s on 16 vCPUs (AMD EPYC).", "r²SCAN single point (40 atoms, 48 k-points): 30 s on 16 vCPUs (AMD EPYC).", "Together these used 13 vCPU-minutes."]}}